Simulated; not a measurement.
{"material": "amorphous Si₃₃Se₆₇", "family": "infrared chalcogenide glasses", "design": {"base": "Se", "second": "Si", "second_percent": 33, "third": null, "third_percent": 0, "fourth": null, "fourth_percent": 0}, "nominal_atomic_percent": {"Se": 67.0, "Si": 33.0}, "method": "One cell of this glass, which learned potentials quenched from the melt and DFT then relaxed. One cell's values scatter about the glass's. The melts were cooled under a load, which was chosen to bring six trial glasses near their measured densities. So fast a quench leaves more disorder than a real glass has, and the composition may really crystallise or unmix. VASP then calculated the cells in r²SCAN+rVV10 at one k-point, without spin. A cell counts as relaxed if no force is over 0.15 eV/Å. A learned potential proposes how the ions follow a strain or a field, and directions in which it slides are pinned. That can leave one cell's modulus a fifth too high. The moduli are Voigt's averages, an upper bound. Neighbours are counted within 0.4 Å of the sum of their covalent radii but not across four-membered rings, and their means are over the atoms. The mean bond length averages each kind of bond's median. The formation energy is from the elements' crystals and molecules, whose runs had their own cutoff and k-meshes, with no correction. The electrons' responses are plain r²SCAN's. The spectrum is of independent electrons on a finer mesh, with the empty bands raised by HSE06's shift. Tauc's line is fitted where α is 100,000 to 400,000 per cm. The index is at 1550 nm, from that spectrum alone. The index leaves out the defects' absorption, below the Tauc gap or under 0.25 eV in r²SCAN. A nearly gapless cell's index can be a fifth from the others'.", "check_against_measurements": {"summary": "Against measurements on chalcogenide films and glasses, this method's mean error, and its root-mean-square error in a change, were: density 3% low and 4% (32 cases, and 1 with no value); Young's modulus 14% low and 20% (32 cases); index 7% high and 11% (18 cases); dielectric constant κ 4% high and 24% (8 cases, and 2 with no value); Tauc gap 22% low and 29% (27 cases). Over amorphous materials of all sorts, they were 1% high and 2% for 50 bond lengths, and 1% high and 13% for 53 coordination numbers. Between like materials the Tauc gap did no better than predicting no change. There were too few cases to judge dielectric constant κ. No formation energy or thermal conductivity was compared.", "properties": {"density": {"bar": "met", "least_change_taken_as_resolved": "10%"}, "Young's modulus": {"bar": "missed, with an error in a change of 20%, against a bar of 13% and 44% for predicting no change", "least_change_taken_as_resolved": "22%"}, "refractive index": {"bar": "missed, with an error in a change of 11%, against a bar of 3.5% and 22% for predicting no change", "least_change_taken_as_resolved": "13%"}, "mean bond length": {"bar": "missed, with an error in a change of 2.7% among films, against a bar of 2% and 22% for predicting no change", "least_change_taken_as_resolved": "4%"}, "mean coordination number": {"bar": "missed, with an error in a change of 13% (15% among films), against a bar of 10% and 69% for predicting no change", "least_change_taken_as_resolved": "17%"}}, "failed": {"Tauc gap, between like materials": "an error in a change of 29%, against a bar of 9% and 24% for predicting no change"}}, "atoms_in_the_cell": {"Se": 67, "Si": 33}, "density_g_per_cm3": 3.117, "mean_coordination": 2.66, "mean_bond_length_angstrom": 2.29, "formation_energy_ev_per_atom": -0.391, "failures": ["It gave no elastic constants. They came out unstable, which this method's noise can cause."], "structure_from_the_learned_potential": {"cubic_cell_side_angstrom": 14.865, "positions_angstrom": {"Se": [[14.315, 12.482, 9.786], [4.941, 12.818, 4.347], [4.902, 14.791, 11.708], [2.917, 11.565, 1.439], [4.873, 11.375, 13.449], [12.706, 4.215, 3.869], [11.251, 2.31, 6.65], [13.565, 8.027, 5.049], [11.672, 9.384, 7.578], [13.14, 9.121, 1.574], [11.497, 13.164, 7.274], [4.67, 14.485, 0.753], [10.724, 4.046, 0.935], [12.683, 11.249, 13.368], [6.01, 2.22, 7.34], [7.663, 4.912, 13.632], [4.19, 3.77, 14.807], [12.34, 6.072, 12.919], [7.032, 11.643, 10.823], [5.594, 13.355, 7.644], [10.193, 7.073, 3.275], [7.8, 0.307, 5.099], [2.989, 8.164, 10.271], [1.404, 6.756, 13.009], [2.048, 9.743, 4.244], [11.963, 0.548, 10.117], [12.405, 3.965, 9.746], [14.079, 7.216, 9.94], [7.186, 9.693, 4.883], [8.551, 3.817, 9.719], [10.717, 2.7, 12.65], [11.215, 12.495, 1.418], [2.662, 2.174, 6.432], [9.898, 13.989, 13.059], [5.298, 8.708, 3.836], [7.684, 7.401, 10.765], [6.22, 5.555, 2.201], [13.853, 11.489, 5.224], [1.697, 13.675, 13.378], [2.881, 6.899, 6.51], [3.177, 12.084, 10.305], [0.701, 9.698, 7.865], [1.52, 0.704, 10.196], [1.527, 0.082, 3.852], [4.823, 2.283, 3.416], [4.412, 9.903, 7.358], [8.799, 13.023, 4.773], [9.949, 9.09, 0.11], [8.376, 10.838, 7.764], [13.192, 0.046, 13.796], [8.546, 14.621, 8.944], [10.443, 10.328, 4.121], [1.314, 3.431, 2.997], [14.402, 4.734, 6.848], [2.701, 5.344, 3.115], [10.836, 11.664, 10.388], [10.617, 5.754, 6.638], [6.691, 5.758, 7.404], [14.272, 0.652, 7.273], [5.161, 4.952, 10.827], [14.565, 3.284, 12.835], [2.053, 13.275, 7.158], [1.552, 4.629, 9.749], [8.866, 3.674, 3.981], [5.174, 7.352, 13.8], [6.864, 11.615, 1.695], [14.3, 5.574, 0.978]], "Si": [[12.067, 5.782, 0.424], [1.373, 0.311, 6.124], [2.753, 14.059, 11.373], [14.28, 5.103, 9.085], [11.511, 0.54, 12.346], [10.566, 11.265, 8.146], [6.406, 6.241, 12.249], [12.18, 13.226, 9.449], [7.075, 0.189, 7.248], [11.292, 7.79, 1.409], [4.846, 12.628, 2.088], [6.979, 11.815, 3.968], [3.495, 12.858, 14.518], [4.413, 4.164, 2.183], [2.68, 2.042, 4.167], [11.739, 10.5, 0.435], [0.57, 14.124, 8.671], [7.024, 5.523, 9.632], [12.286, 4.301, 6.119], [1.306, 6.696, 10.69], [10.636, 4.821, 3.109], [2.664, 8.586, 8.038], [9.554, 3.76, 6.165], [14.569, 5.427, 13.613], [3.714, 8.805, 5.479], [12.194, 9.892, 5.368], [5.083, 12.525, 11.508], [12.537, 3.851, 11.983], [7.717, 3.703, 7.601], [5.802, 5.399, 14.847], [7.417, 12.642, 8.809], [11.749, 13.169, 14.171], [0.23, 9.637, 5.617]]}}, "structure_relaxed_by_dft": {"cubic_cell_side_angstrom": 14.907, "positions_angstrom": {"Se": [[14.426, 12.611, 9.9], [5.009, 12.784, 4.365], [5.008, 14.816, 11.792], [2.945, 11.559, 1.437], [4.881, 11.36, 13.46], [12.72, 4.211, 3.851], [11.3, 2.28, 6.627], [13.651, 8.067, 5.066], [11.81, 9.451, 7.59], [13.17, 9.154, 1.568], [11.621, 13.222, 7.33], [4.763, 14.45, 0.781], [10.735, 4.077, 0.92], [12.691, 11.296, 13.454], [6.009, 2.089, 7.304], [7.561, 4.729, 13.53], [4.099, 3.783, 0.029], [12.31, 6.119, 12.96], [7.064, 11.633, 10.823], [5.671, 13.283, 7.615], [10.268, 7.079, 3.334], [7.906, 0.21, 5.069], [2.927, 8.205, 10.291], [1.328, 6.823, 12.991], [2.101, 9.802, 4.28], [11.98, 0.576, 10.158], [12.344, 4.038, 9.767], [14.064, 7.288, 9.889], [7.203, 9.605, 4.929], [8.51, 3.719, 9.669], [10.704, 2.711, 12.678], [11.193, 12.552, 1.436], [2.651, 2.384, 6.598], [9.922, 14.051, 13.088], [5.338, 8.569, 3.911], [7.659, 7.282, 10.704], [6.356, 5.52, 2.103], [13.922, 11.53, 5.139], [1.772, 13.718, 13.435], [2.788, 6.932, 6.558], [3.243, 12.195, 10.296], [0.726, 9.852, 7.871], [1.615, 0.788, 10.335], [1.441, 0.349, 4.009], [4.794, 2.376, 3.521], [4.468, 9.86, 7.387], [8.875, 12.926, 4.743], [9.948, 9.13, 0.181], [8.515, 10.845, 7.793], [13.21, 0.055, 13.847], [8.591, 14.617, 8.918], [10.484, 10.309, 4.126], [1.351, 3.768, 3.217], [14.38, 4.775, 6.854], [2.881, 5.57, 3.185], [10.963, 11.699, 10.429], [10.577, 5.705, 6.634], [6.654, 5.627, 7.314], [14.33, 0.806, 7.48], [5.082, 4.907, 10.717], [14.557, 3.352, 12.792], [2.085, 13.489, 7.241], [1.465, 4.671, 9.749], [8.88, 3.634, 3.954], [5.177, 7.271, 13.747], [6.867, 11.485, 1.715], [14.325, 5.591, 0.933]], "Si": [[12.077, 5.822, 0.43], [1.373, 0.513, 6.286], [2.844, 14.134, 11.447], [14.237, 5.149, 9.092], [11.538, 0.563, 12.389], [10.688, 11.31, 8.189], [6.349, 6.131, 12.173], [12.283, 13.296, 9.509], [7.129, 0.091, 7.193], [11.316, 7.817, 1.439], [4.898, 12.58, 2.11], [7.022, 11.723, 3.987], [3.553, 12.857, 14.575], [4.468, 4.241, 2.238], [2.656, 2.271, 4.327], [11.744, 10.545, 0.475], [0.62, 14.285, 8.81], [6.979, 5.424, 9.548], [12.286, 4.297, 6.1], [1.228, 6.749, 10.674], [10.642, 4.818, 3.106], [2.634, 8.649, 8.058], [9.558, 3.686, 6.143], [14.548, 5.486, 13.606], [3.727, 8.784, 5.51], [12.259, 9.93, 5.356], [5.139, 12.547, 11.544], [12.498, 3.902, 12.008], [7.698, 3.58, 7.541], [5.793, 5.324, 14.824], [7.489, 12.623, 8.813], [11.754, 13.225, 14.234], [0.257, 9.703, 5.618]]}}, "run_times": ["melt and quench on a learned NEP in LAMMPS, and an anneal on PET-MAD-S 1.6, 6 runs (100 atoms): 668 to 1,056 s each on 4 vCPUs (AMD EPYC, Intel Xeon).", "r²SCAN+rVV10 relaxation in VASP, 6 runs (100 atoms): 309 to 1,628 s each on 16 vCPUs (AMD EPYC, Intel Xeon).", "r²SCAN response to a field in VASP, 4 runs (100 atoms): 985 to 1,423 s each on 16 vCPUs (AMD EPYC, Intel Xeon).", "r²SCAN+rVV10 force constants in VASP, 4 runs (100 atoms): 311 to 837 s each on 16 vCPUs (AMD EPYC, Intel Xeon).", "r²SCAN+rVV10 elastic constants in VASP, 4 runs (100 atoms): 772 to 1,144 s each on 16 vCPUs (Intel Xeon).", "HSE06 levels in VASP, 4 runs (100 atoms): 134 to 323 s each on 16 vCPUs (AMD EPYC, Intel Xeon).", "r²SCAN optical spectrum in VASP, 4 runs (100 atoms): 354 to 508 s each on 16 vCPUs (Intel Xeon).", "r²SCAN+rVV10 elastic constants in VASP, with no result, 2 runs: 882 to 1,124 s each on 16 vCPUs (AMD EPYC, Intel Xeon)."]}